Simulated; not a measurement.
{"step": "N2H4* → 2 NH2*", "covered_by": "cymene*, 1 in the cell, or 0.6 a nm²", "abbreviations": {"cymene": "p-cymene, C10H14"}, "face": "Ru(0001)", "about": "Part of a network of reactions for the thermal atomic layer deposition of Ru on itself. The slab was cut from the crystal at rev-vdW-DF2's lattice (a = 2.711, c = 4.276 Å), and is 6.4 Å thick, with its lowest 50% of atoms held. In rev-vdW-DF2's tests of this slab with Cl, CO and an adatom, a finer k-mesh than the energies' moved an energy of adsorption by up to 0.01 eV (0.5%), a wider cell (where the site was the same) by 0.01 eV (0.6%), and more held layers by 0.07 eV (3.3%), where the percentages are of those energies' mean size.", "method": "Plane-wave PAW DFT in our DFT code. rev-vdW-DF2 made the structures and vibrations, from starts that learned potentials proposed, and r²SCAN+rVV10, optB88-vdW and RPBE are single points on those structures. optB88-vdW is close kin to rev-vdW-DF2, so their agreement shows little. RPBE has no dispersion, so it binds large fragments too weakly, to the slab and to each other. A star marks what is adsorbed. Energies are electronic, with no zero-point energy unless they say so. PET-MAD ran with D3 dispersion. The slab is Ru100, with its lowest 50 atoms held, in a cell of 1.59 nm² by 25 Å, with a dipole correction. Its k-mesh is 2×2 shifted for structures and 3×3 shifted for energies, which are extrapolated from a Gaussian smearing of 0.2 eV. Each energy had a search for lower electronic states. rev-vdW-DF2's also tested for a magnet, and the other methods have spin only where it found one. In a bond or a structure the slab's atoms are marked (s) and the layer's (l), and z is from the slab's highest atom under the layer alone. Atoms count as bonded within 1.22 times the sum of their covalent radii plus 0.1 Å, and hollows of different stacking aren't told apart. Wavenumbers are with the slab held still, so by the reduced mass the stretch of a bond to one of its atoms is too low, by up to about half where that atom is much the lighter. The layer is held still too, so the stretch of a heavy atom's bond to one of its light atoms can be several times too low. The layer's copies are spectators, and whatever the equation names is added to them. Every structure has that same count, which stay whole on the slab but are arranged anew, and its energy is taken against the layer alone, as its own search arranged it, which needn't be the lowest way. What is added can squeeze the spectators into the rest of a small cell, which can cost more than on a wide face at this coverage. Only a metal atom that is added, bare or in a complex, may bond to spectators, and not if one of its ligands is their like. Any other bond to one counts as another species, and so as another step. Whether such a layer would form, or last at a process's temperature, isn't tested here. Each reactant and product is at its lowest found, in a cell of its own with the whole layer.", "the_layer_alone_in_rev-vdW-DF2": {"copies_by_their_bonds": {"C to 1 Ru (×5); H to 1 Ru": 1}}, "search": "The learned potential PET-MAD began 18 scans and 40 guesses with the bonds half made, tried tops in 64 further arrangements of the spectators, and refined the lowest. DFT tried 3 of its lowest paths, and a lower one may exist. Moves between sites, of the spectators too, are taken to be faster than the step.", "known_errors": ["Against 15 barriers of small molecules on Ru, Rh, Ir and NiAl, derived from measurements (three are those of functionals that match molecular beams, one of them RPBE), the mean absolute error was 0.41 eV (46% of the mean size) in rev-vdW-DF2, 0.50 (55%) in r²SCAN+rVV10, 0.35 (39%) in optB88-vdW and 0.16 (18%) in RPBE. On average rev-vdW-DF2 put the 7 from the gas 0.56 eV (77%) too low, the 5 splittings on the surface 0.29 eV (31%) too low and the 3 recombinations 0.28 eV (22%) too high. In rev-vdW-DF2, 29 differences between them of over 0.2 eV (0.87 on average) were 58% off, and 86% had the right sign. So rev-vdW-DF2 missed our pass mark (0.2 eV and 25%, with differences under 50% off and 85% right in sign). RPBE met it. Trends between faces are barely tested. No measured case had a halogen, a precursor or a large ligand, or was on Mo or a silicide.", "That check is of clean faces. Among spectators only two values were checked, water's binding among O on Ru and CO's barrier to burning among O on Rh (with 0.44 of a layer, against the measured 0.5), and the mean absolute error was 0.18 eV (20% of the mean size) in rev-vdW-DF2, 0.33 (37%) in r²SCAN+rVV10, 0.18 (21%) in optB88-vdW and 0.27 (30%) in RPBE. These are too few for a pass.", "A lower arrangement may exist. A fragment that is no step's reactant has seldom had such a start.", "Of 161 random states and tops on covered faces, a search twice as long from another seed found one lower by over 0.1 eV for 29 (18%), by 1.12 eV at most, and only a higher one for 25. It found one for 1 of the 2 that had none.", "In 14 random cases with no spin in the narrower cells, VASP's r²SCAN+rVV10 gave the saddles' heights over their two ends within 0.008 eV of this program's on average (1.0% of their mean size), and 0.04 eV at worst."], "outcome": "The top is a saddle that was converged on DFT's forces, with a negative curvature along its mode. DFT relaxations from its two sides gave the structures before and after it. Those could stop at 0.05 eV/Å, so either may be a shelf and no true minimum.", "top_above_the_reactants_eV": {"covered": {"rev-vdW-DF2": 0.31, "r²SCAN+rVV10": 0.4, "optB88-vdW": 0.25, "RPBE": 0.32, "range": "0.15 eV, 47% of their mean size (0.15 eV without RPBE)"}, "clean": {"rev-vdW-DF2": 0.31, "r²SCAN+rVV10": 0.4, "optB88-vdW": 0.26, "RPBE": 0.29}}, "top_above_the_free_molecule_eV": {"covered": {"rev-vdW-DF2": -1.15, "r²SCAN+rVV10": -1.23, "optB88-vdW": -1.18, "RPBE": -0.19, "range": "1.04 eV, 111% of their mean size (0.08 eV without RPBE)", "signs": "agree"}, "clean": {"rev-vdW-DF2": -1.43, "r²SCAN+rVV10": -1.51, "optB88-vdW": -1.41, "RPBE": -0.49}}, "top_above_the_products_eV": {"covered": {"rev-vdW-DF2": 2.1, "r²SCAN+rVV10": 2.29, "optB88-vdW": 2.06, "RPBE": 2.05, "range": "0.24 eV, 11% of their mean size (0.23 eV without RPBE)"}, "clean": {"rev-vdW-DF2": 1.96, "r²SCAN+rVV10": 2.16, "optB88-vdW": 1.94, "RPBE": 1.89}}, "reaction_energy_eV": {"covered": {"rev-vdW-DF2": -1.78, "r²SCAN+rVV10": -1.89, "optB88-vdW": -1.82, "RPBE": -1.73, "range": "0.16 eV, 9% of their mean size (0.11 eV without RPBE)", "signs": "agree"}, "clean": {"rev-vdW-DF2": -1.65, "r²SCAN+rVV10": -1.76, "optB88-vdW": -1.67, "RPBE": -1.59}}, "rise_of_the_top_from_the_clean_face_eV": {"rev-vdW-DF2": 0.27, "r²SCAN+rVV10": 0.28, "optB88-vdW": 0.24, "RPBE": 0.3, "range": "0.06 eV, 22% of their mean size (0.04 eV without RPBE)", "signs": "agree"}, "rates": {"about": "By transition-state theory, at kT/h over the highest in free energy of the top and the two sides, with no tunnelling, diffusion or count of equivalent paths. Where two fragments meet, a constant is per site, and is to be multiplied by both coverages. The adsorbate's atoms vibrate harmonically on a rigid slab, with imaginary modes and those under 50 cm⁻¹ raised to that, which understates the entropy of what is loosely bound. They leave out the layer's own vibrations and the entropy of its arrangements.", "°C": [200, 300, 400], "forward": {"rev-vdW-DF2_zero_point_change_to_the_top_eV": -0.1, "rev-vdW-DF2_prefactor_over_the_top_at_300_°C_per_s": "7.1e+12", "log10_rate_constant_per_s": {"rev-vdW-DF2": [10.5, 11.0, 11.3], "r²SCAN+rVV10": [9.6, 10.2, 10.7], "optB88-vdW": [11.2, 11.6, 11.8], "RPBE": [10.4, 10.9, 11.2], "range": [1.6, 1.4, 1.1], "range_without_RPBE": [1.6, 1.4, 1.1]}}, "backward": {"rev-vdW-DF2_zero_point_change_to_the_top_eV": -0.01, "rev-vdW-DF2_prefactor_over_the_top_at_300_°C_per_s": "1.1e+13", "log10_rate_constant_per_s": {"rev-vdW-DF2": [-9.3, -5.4, -2.6], "r²SCAN+rVV10": [-11.3, -7.0, -4.0], "optB88-vdW": [-8.9, -5.0, -2.3], "RPBE": [-8.8, -5.0, -2.3], "range": [2.5, 2.0, 1.7], "range_without_RPBE": [2.4, 2.0, 1.7]}}, "from_the_gas": {"about": "Of an ideal gas that is trapped at every collision, and then either leaves or takes this step, on 15 sites a nm². It assumes a free way to where the path begins, which may be a ready hole in the layer, so the real chance may be orders of magnitude lower.", "collisions_per_site_and_s_at_10_Pa": [14000.0, 13000.0, 12000.0], "log10_chance_per_collision_if_the_way_in_is_free": {"rev-vdW-DF2": [0.0, 0.0, 0.0], "r²SCAN+rVV10": [0.0, 0.0, 0.0], "optB88-vdW": [0.0, 0.0, 0.0], "RPBE": [-2.0, -2.3, -2.5], "range": [2.0, 2.3, 2.5], "range_without_RPBE": [0.0, 0.0, 0.0]}}}, "in_rev-vdW-DF2": {"apart": {"N2H4*": "N to 1 Ru (×2)", "NH2*": "N to 2 Ru"}, "along_the_path": {"before": {"eV_against_the_top_on_the_structures_mesh": -0.31, "parting_N1–N4_Å": 1.47, "bonded": "N to 1 Ru (×2)"}, "top": {"eV_against_the_top_on_the_structures_mesh": 0.0, "parting_N1–N4_Å": 1.86, "bonded": "N to 1 Ru (×2)"}, "after": {"eV_against_the_top_on_the_structures_mesh": -2.08, "parting_N1–N4_Å": 3.67, "bonded": "N to 2 Ru (×2)"}}, "at_the_top": {"bonds_to_the_slab_Å": {"N1–Ru(s)": [2.05], "N4–Ru(s)": [2.06]}, "own_bonds_Å": {"N1–H2": 1.03, "N1–H3": 1.03, "N4–H5": 1.03, "N4–H6": 1.03}, "bader_charge_e": -0.12, "bader_charges_e": {"N1": -0.79, "H2": 0.37, "H3": 0.37, "N4": -0.79, "H5": 0.37, "H6": 0.36}, "work_function_eV": {"the_layer_alone": 4.25, "with_it": 3.74}, "wavenumbers_cm-1": "410i 126 138 210 424 437 535 563 791 847 858 891 1428 1450 3289 3298 3408 3415", "to_the_nearest_spectators_Å": ["H6–H(l) 2.18"], "structure_Å": "N1 0.00 0.00 2.01; H2 0.64 0.59 2.55; H3 -0.86 -0.17 2.54; N4 0.86 -1.66 2.02; H5 0.17 -2.26 2.49; H6 1.65 -1.48 2.65; Ru(s) -0.15 0.35 -0.01; Ru(s) 1.18 -1.98 0.01; H(l) 3.67 -1.88 1.95"}}, "notes": ["Some of the clean face's values are from a cell of another width."], "doubts": ["The barrier to getting through the layer from the gas has no estimate here, and may be what limits this step."], "run_times": ["a search for a fragment's layers with the learned potential PET-MAD (244 atoms): 3,726 s on 16 vCPUs (AMD EPYC).", "anneals by molecular dynamics, and relaxations with a learned potential, and not DFT (124 atoms): 136 s on one shared H100.", "relaxations with a learned potential, and not DFT (124 atoms): 2 s on one shared H100.", "rev-vdW-DF2 relaxation of a slab in our DFT code, 5 runs (124 atoms): 252 to 509 s each on 16 vCPUs (AMD EPYC).", "a run of our DFT code that needed more memory (124 atoms): 637 s on 16 vCPUs (AMD EPYC).", "rev-vdW-DF2 single point on a slab in our DFT code, with a search for lower electronic states (124 atoms): 344 s on 32 vCPUs (AMD EPYC).", "a search for a fragment's poses with the learned potential PET-MAD (106 atoms): 143 s on 16 vCPUs (AMD EPYC).", "a search for a step's saddles with the learned potential PET-MAD, 2 runs (106 to 130 atoms): 2,220 to 2,334 s each on 16 vCPUs (AMD EPYC).", "a search for a fragment's poses among spectators with the learned potential PET-MAD (130 atoms): 389 s on 16 vCPUs (AMD EPYC).", "rev-vdW-DF2 search for a saddle and its ends in our DFT code, with the learned potential PET-MAD choosing the steps (130 atoms): 4,786 s on 16 vCPUs (Intel Xeon).", "r²SCAN+rVV10 single point on a slab in our DFT code, with a search for lower electronic states, 2 runs (124 to 130 atoms): 345 to 830 s each on 16 vCPUs (AMD EPYC, Intel Xeon).", "optB88-vdW single point on a slab in our DFT code, with a search for lower electronic states, 2 runs (124 to 130 atoms): 95 to 166 s each on 16 vCPUs (AMD EPYC).", "RPBE single point on a slab in our DFT code, with a search for lower electronic states, 2 runs (124 to 130 atoms): 77 to 82 s each on 16 vCPUs (AMD EPYC).", "rev-vdW-DF2 single point on a slab in our DFT code, with a search for lower electronic states, 2 runs (124 to 130 atoms): 85 to 1,074 s each on 16 vCPUs (AMD EPYC).", "rev-vdW-DF2 force constants of an adsorbate by finite differences in our DFT code (130 atoms): 2,127 s on 16 vCPUs (Intel Xeon)."]}